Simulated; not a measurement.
{"formula": "RbK5O3", "space_group": "C2/m", "property": "effective masses", "method": {"name": "r²SCAN+rVV10 without spin–orbit coupling or phonons, as the bare bands' conductivity masses, averaged over each edge's carriers at 300 K", "program": "The DFT code and BoltzTraP2 26.3.1"}, "notes": ["A carrier's mass is the harmonic mean over directions.", "The distance to the next band is the least at one k-point, among the states within 0.1 eV of the edge.", "Coordinates of k are in the reciprocal axes of the conventional cell."], "caution": "Some of these results are doubtful; see the notes after them.", "values": {"electron_mass_mₑ": 0.42, "electron_masses_by_direction_mₑ": {"along b": 0.39, "at 11° from [10−1]": 0.4, "at 2° from [101]": 0.5}, "electron_density_of_states_mass_mₑ": 0.41, "effective_density_of_conduction_states_at_300_K_per_cm3": 6.7e+18, "conduction_bottom_at": "Γ", "distance_to_the_next_conduction_band_eV": 1.71, "hole_mass_mₑ": 4.9, "hole_masses_by_direction_mₑ": {"at 12° from [10−1]": 2.2, "along [101]": 8.4, "along b": 21}, "hole_density_of_states_mass_mₑ": 11, "effective_density_of_valence_states_at_300_K_per_cm3": 8.9e+20, "valence_top_at": "zone-boundary point k = (0.5, 0.5, 0)", "distance_to_the_next_valence_band_eV": 0.0}, "structure": {"cell": {"a": 12.072, "b": 8.429, "c": 9.663, "beta": 109.56}, "sites": [["Rb", "4i", 0.2339, 0, 0.0435], ["K", "4g", 0, 0.3104, 0], ["K", "4i", 0.097, 0, 0.2905], ["K", "4i", 0.4461, 0, 0.6284], ["K", "8j", 0.175, 0.187, 0.6521], ["O", "2a", 0, 0, 0], ["O", "2c", 0, 0, 0.5], ["O", "4i", 0.3268, 0, 0.3479], ["O", "4i", 0.34, 0, 0.8262]], "relaxed_in": "r²SCAN+rVV10", "starting_structure": "a calculated one from the Alexandria database"}, "ground_state": {"method": "r²SCAN+rVV10", "program": "dft", "energy_above_hull_meV_per_atom": 91, "magnetic_order": "none"}, "notes_on_the_results": {"notes": ["The gap of these bands, 0.81 eV, is well under HSE06's with spin–orbit coupling, 1.76, so their edges may be other states than the real ones, or have other shapes.", "The remaining notes are on the crystal's structure and ground state.", "At its size, the gap in r²SCAN+rVV10 is typically 20 to 40% too narrow, by our tests, and can be under half the real one."], "on_the_method": {"known_error": "We have no test on bands as narrow as its holes', whose masses depend strongly on the functional, and whose real carriers often hop as small polarons."}}, "run_times": {"this_property": ["r²SCAN+rVV10 single point with band energies, 6 runs (18 atoms, 48 k-points): from 7 s (bands at 44 k-points) to 69 s (bands at 190 k-points) on 16 vCPUs, summing to 3.3 min.", "BoltzTraP2, band interpolation and Boltzmann transport (18 atoms, 15 bands, 483 irreducible k-points): 6 s on 4 vCPUs (AMD EPYC).", "Together these used 53 vCPU-minutes."]}}